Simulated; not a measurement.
{"formula": "Li3Co3CrO8", "space_group": "C2/m", "property": "band gap", "method": {"name": "HSE06, without phonons or spin–orbit coupling", "program": "dft", "known_error": "In our tests on 44 magnetic insulators of 3d metals, HSE06 missed the measured gap, mostly an edge of absorption, by 0.7 eV on average, and was usually too wide."}, "notes": ["Whether the gap is direct is judged in the zone of the magnetic cell, which is twice as large as the crystal's primitive cell and folds its bands.", "If this gap lies between the filled and the empty d levels of Co, HSE06 may overstate it, since in pyrite it sets such levels over 1 eV farther apart than GW does (Zhang and Jiang, 2021, Front. Chem. 9, 747972).", "HSE06 can hold up moments and open a false gap in a compound that is really a metal, as many with one d electron or a mixed valence are.", "The remaining notes are on the crystal's structure and ground state.", "r²SCAN+U can choose the wrong magnetic order, or give one to a crystal that really has none."], "caution": "The crystal's structure or ground state is in some doubt; see the notes after the results.", "structure": {"cell": {"a": 9.792, "b": 5.587, "c": 5.689, "beta": 123.47}, "sites": [["Li", "2a", 0, 0, 0], ["Li", "4e", 0.25, 0.25, 0], ["Co", "2c", 0, 0, 0.5], ["Co", "4f", 0.25, 0.25, 0.5], ["Cr", "2d", 0, 0.5, 0.5], ["O", "4i", 0.2314, 0, 0.7098], ["O", "4i", 0.2594, 0, 0.2767], ["O", "8j", 0.0145, 0.2506, 0.2875]], "relaxed_in": "r²SCAN+U (U = 2.3 eV on Co and 1 eV on Cr)", "starting_structure": "a calculated one from the Materials Project"}, "values": {"band_gap_eV": 1.82, "gap_type": "direct", "least_direct_gap_eV": 1.82, "sizes_of_the_largest_moments_within_atomic_spheres_μB": {"Cr": 1.72}}, "ground_state": {"method": "r²SCAN+U", "program": "dft", "energy_above_hull_meV_per_atom": 63, "band_gap_eV": 0.58, "magnetic_order": "antiferromagnetic", "kind_of_order_is_decided_in_this_method": false}, "notes_on_the_results": {"notes": ["The remaining notes are on the crystal's structure and ground state.", "The magnetic order is undecided, since the lowest states are too close to rank with confidence.", "The gap depends on the order: in r²SCAN+U and on the same k-points, another state, with a net moment of 2.0 μB per formula unit, has a gap that is 0.10 eV narrower."]}, "run_times": {"this_property": ["HSE06 single point with band energies (30 atoms, 30 k-points, bands at 4 k-points, spin-polarised): 73 s on 16 vCPUs (Intel Xeon)."]}}